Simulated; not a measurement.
{"material": "HfO2 with Si on 9.38% of the cation sites, stress-free", "wanted": "its permittivity, stiffness and piezoelectric constants", "series": ["Fluorite oxides with 3 Si on cation sites, in a cell of 32 formula units, stress-free: the host changes", "HfO2 with n Si on cation sites, in a cell of 32 formula units, stress-free: the number n changes", "HfO2 with 3 X on cation sites, in a cell of 32 formula units, stress-free: the element X changes"], "method": "Plane-wave PAW DFT in our DFT code, at 0 K, in a neutral periodic cell of 32 formula units, Hf29Si3O64, with a smooth cutoff centred at 570 eV (510 in HSE06). Structures were searched with the learned potential PET-MAD, and relaxed on the forces of r²SCAN+rVV10. The cations are in one fixed quasi-random arrangement. The search for the tetragonal phase leans against forms in which Hf and Zr lose their eighth bond, so such a form can lie lower. The cell's edges are relaxed and its angles held, but for the monoclinic one. Values in r²SCAN, PBEsol, LDA and HSE06 are each relaxed again in that functional, on its own lattice. Gaps are between the last filled and the first empty level on four k-points that include Γ, after a search for lower electronic states. Optical permittivities and Born charges are by perturbation theory, on k-points that our DFT code refines. The ions' harmonic response, the stiffness and the Berry phases are by finite differences on the k-point (¼, ¼, ¼), and in HSE06 on those four points.", "definitions": "Permittivities are relative and at fixed strain, stiffnesses are at fixed field, and piezoelectric constants are the proper ones. All are those of one domain, with no part from moving walls, hopping defects or a change of phase. Axes 1, 2 and 3 are x, y and z, which lie along or near each cell's a, b and c. In the polar phase a is the long axis, and c points along the polarisation as counted from the fluorite structure. The tetragonal phase has a cell like the fluorite's, and its fourfold axis is that of its largest shift, which is usually a. d33f is along c, with the plane across it clamped. A mean is a third of the trace. The effective polar frequency is that at which one vibration with all the Born charges' strength would give the ions' part of the permittivity. The shifts are means along axis 3, for a field or a strain along it, and linearity is tested only there. Coordinations are Hoppe's effective ones.", "known_errors": ["Mean errors of r²SCAN+rVV10 against measurements at room temperature, with marks that were set beforehand: monoclinic and polar fluorites' static permittivity, 17% on 4 values (mark 25%); bulk yttria-stabilised zirconia's static permittivity, 21% on 4 values (mark 20%) and 44% on 1 change with doping, which misses; doped tetragonal and cubic films' static permittivity, 41% on 6 values (mark 25%), which misses; yttria-stabilised zirconia's optical permittivity, 9% on 1 value (mark 10%).", "For HfO2 and its alloys alone, the sizes were off by these amounts: static permittivity −31 to +145% (8 values).", "For ZrO2 and its alloys alone, the sizes were off by these amounts: static permittivity −11 to +27% (6 values); optical permittivity +9% (1 value).", "Laboratories differ by up to about half on these permittivities. Stiffnesses, piezoelectric constants, strained films and uncompensated vacancies weren't checked against measurements.", "Against denser k-meshes, in one or two doped cells, the semilocal permittivities, stiffnesses and e33 moved by 0.2% at most, and the shears' e by under 2%, but the one k-point splits tetragonal HfO2's two equal principal values by up to 6%.", "In 16 polar cells VASP, along our DFT code's patterns of shifts, differed on average by 2.9% in the ions' part of ε33, 3.7% in e33 and 0.6% in C33.", "In 3 doped hafnias, the standard deviation between two or three quasi-random arrangements was 0 to 2% in the monoclinic phase's mean static permittivity, 1 to 5% in the polar one's, 18 to 39% in the tetragonal one's and 7 to 43% in e33.", "In 5 doped zirconias, the standard deviation between two or three quasi-random arrangements was 0 to 1% in the monoclinic phase's mean static permittivity, 1 to 10% in the polar one's, 2 to 7% in the tetragonal one's and 3 to 32% in e33."], "doubts": ["Some of these results are doubtful; see the notes after them."], "phases": {"polar orthorhombic (Pca2₁)": {"mean_static_permittivity": {"r²SCAN+rVV10": 29.1, "PBEsol": 29.0, "LDA": 27.3}, "static_permittivity_11_22_33": {"r²SCAN+rVV10": [18.3, 29.5, 39.3], "PBEsol": [19.6, 31.1, 36.4], "LDA": [19.2, 30.9, 31.9]}, "mean_optical_permittivity": {"r²SCAN+rVV10": 4.59, "PBEsol": 4.99, "LDA": 5.02}, "e33_C_per_m2": {"LDA": -2.25}, "e31_C_per_m2": {"LDA": -1.97}, "e32_C_per_m2": {"LDA": -1.53}, "e15_C_per_m2": {"LDA": -0.63}, "e24_C_per_m2": {"LDA": 1.31}, "d33_pm_per_V": {"LDA": -7.4}, "d31_pm_per_V": {"LDA": -6.1}, "d32_pm_per_V": {"LDA": -0.2}, "d15_pm_per_V": {"LDA": -36.2}, "d24_pm_per_V": {"LDA": 22.1}, "d33f_pm_per_V": {"LDA": -8.65}, "C11_C22_C33_GPa": {"LDA": [322, 397, 388]}, "C23_C13_C12_GPa": {"LDA": [145, 104, 138]}, "C44_C55_C66_GPa": {"LDA": [78, 23, 96]}, "Hill_bulk_and_shear_moduli_GPa": {"LDA": [192, 70]}, "gap_eV": {"r²SCAN+rVV10": 4.99, "PBEsol": 4.4, "LDA": 4.32}, "lattice_constants_A": {"r²SCAN+rVV10": [5.293, 4.953, 5.017], "PBEsol": [5.284, 4.956, 5.011], "LDA": [5.216, 4.92, 4.965]}, "no_value": {"r²SCAN+rVV10": "It's unstable against some strain, so nothing that rests on its stiffness is given.", "r²SCAN": "It relaxed to a structure nearer to the Pbcn phase. It ended 0.15 Å rms from the pure Pbcn phase, with 0 atoms over 0.7 Å from its sites, and 2% of the way to the monoclinic phase.", "PBEsol": "It's unstable against some strain, so nothing that rests on its stiffness is given.", "HSE06": "It relaxed to a structure nearer to the Pbcn phase. It ended 0.14 Å rms from the pure Pbcn phase, with 0 atoms over 0.7 Å from its sites, and 1% of the way to the monoclinic phase."}, "what_explains_them_in_r²SCAN+rVV10": {"volume_per_cation_site_A3": 32.88, "density_g_per_cm3": 9.918, "by_element": {"Si": {"coordination": 5.4, "bond_A": 1.794, "bader_charge_e": 3.31, "mean_born_charge_e": 4.37, "shift_against_O_pm_per_MV_per_cm": 0.71}, "Hf": {"coordination": 6.2, "bond_A": 2.108, "bader_charge_e": 2.73, "mean_born_charge_e": 5.18, "shift_against_O_pm_per_MV_per_cm": 1.69}, "O": {"coordination": 2.9, "bond_A": 2.055, "bader_charge_e": -1.39, "mean_born_charge_e": -2.55}}, "largest_shear_stress_that_the_held_shape_leaves_GPa": 1.7, "anions'_mean_polar_shift_A": 0.172, "effective_polar_frequency_per_cm": 258, "ions'_part_of_the_permittivity_33": {"linear": 34.7, "between fields of ±1 MV/cm": 36.3}}}, "tetragonal (P4₂/nmc)": {"mean_static_permittivity": {"r²SCAN+rVV10": 30.7, "r²SCAN": 30.8, "PBEsol": 31.8, "LDA": 34.1, "HSE06": 29.3}, "static_permittivity's_principal_values": {"r²SCAN+rVV10": [17.7, 34.0, 40.3], "r²SCAN": [17.9, 34.9, 39.7], "PBEsol": [18.8, 35.7, 40.7], "LDA": [18.5, 34.8, 49.0], "HSE06": [17.9, 33.1, 36.9]}, "mean_optical_permittivity": {"r²SCAN+rVV10": 4.59, "r²SCAN": 4.57, "PBEsol": 4.98, "LDA": 5.01, "HSE06": 4.3}, "Hill_bulk_and_shear_moduli_GPa": {"r²SCAN+rVV10": [213, 45]}, "gap_eV": {"r²SCAN+rVV10": 4.99, "r²SCAN": 5.0, "PBEsol": 4.41, "LDA": 4.38, "HSE06": 6.16}, "lattice_constants_A": {"r²SCAN+rVV10": [5.218, 5.009, 5.017], "r²SCAN": [5.241, 5.02, 5.027], "PBEsol": [5.21, 5.009, 5.018], "LDA": [5.146, 4.969, 4.979], "HSE06": [5.237, 5.021, 5.028]}, "share_of_Hf_and_Zr_with_eight_bonds_of_those_that_vacancies_allow": {"r²SCAN+rVV10": 0.52, "r²SCAN": 0.52, "PBEsol": 0.52, "LDA": 0.66, "HSE06": 0.48}, "what_explains_them_in_r²SCAN+rVV10": {"volume_per_cation_site_A3": 32.78, "density_g_per_cm3": 9.949, "by_element": {"Si": {"coordination": 4.0, "bond_A": 1.666, "bader_charge_e": 3.31, "mean_born_charge_e": 3.9, "shift_against_O_pm_per_MV_per_cm": 0.51}, "Hf": {"coordination": 6.3, "bond_A": 2.117, "bader_charge_e": 2.74, "mean_born_charge_e": 5.2, "shift_against_O_pm_per_MV_per_cm": 1.33}, "O": {"coordination": 2.8, "bond_A": 2.033, "bader_charge_e": -1.4, "mean_born_charge_e": -2.54}}, "largest_shear_stress_that_the_held_shape_leaves_GPa": 2.3, "anions'_mean_tetragonal_shift_along_a_b_c_A": [0.35, 0.04, 0.08], "effective_polar_frequency_per_cm": 246, "ions'_part_of_the_permittivity_33": {"linear": 30.1, "between fields of ±1 MV/cm": 30.3}}}, "monoclinic (P2₁/c)": {"mean_static_permittivity": {"r²SCAN+rVV10": 18.4, "r²SCAN": 18.8, "PBEsol": 18.1, "LDA": 17.9, "HSE06": 18.0}, "static_permittivity's_principal_values": {"r²SCAN+rVV10": [15.3, 18.5, 21.2], "r²SCAN": [15.3, 18.5, 22.6], "PBEsol": [15.6, 18.1, 20.6], "LDA": [15.5, 18.0, 20.1], "HSE06": [14.8, 17.8, 21.3]}, "mean_optical_permittivity": {"r²SCAN+rVV10": 4.46, "r²SCAN": 4.43, "PBEsol": 4.83, "LDA": 4.86, "HSE06": 4.18}, "Hill_bulk_and_shear_moduli_GPa": {"r²SCAN+rVV10": [186, 85]}, "gap_eV": {"r²SCAN+rVV10": 4.85, "r²SCAN": 4.84, "PBEsol": 4.06, "LDA": 3.96, "HSE06": 5.98}, "lattice_constants_A": {"r²SCAN+rVV10": [5.33, 5.051, 5.057], "r²SCAN": [5.354, 5.066, 5.076], "PBEsol": [5.322, 5.056, 5.084], "LDA": [5.265, 5.01, 5.046], "HSE06": [5.353, 5.073, 5.081]}, "what_explains_them_in_r²SCAN+rVV10": {"angles_deg": [90.0, 90.0, 98.0], "volume_per_cation_site_A3": 33.71, "density_g_per_cm3": 9.675, "by_element": {"Si": {"coordination": 4.6, "bond_A": 1.74, "bader_charge_e": 3.3, "mean_born_charge_e": 4.13, "shift_against_O_pm_per_MV_per_cm": 0.47}, "Hf": {"coordination": 6.3, "bond_A": 2.107, "bader_charge_e": 2.72, "mean_born_charge_e": 5.09, "shift_against_O_pm_per_MV_per_cm": 0.58}, "O": {"coordination": 2.9, "bond_A": 2.042, "bader_charge_e": -1.39, "mean_born_charge_e": -2.5}}, "largest_shear_stress_that_the_held_shape_leaves_GPa": 0.4, "effective_polar_frequency_per_cm": 332, "ions'_part_of_the_permittivity_33": {"linear": 14.0, "between fields of ±1 MV/cm": 14.0}}}}, "changes": {"from": "HfO2, stress-free", "the polar phase's mean static permittivity": {"r²SCAN+rVV10": 8.2, "PBEsol": 6.7, "LDA": 6.2, "methods_agree_on_the_sign": "yes"}, "the polar phase's e33, in C/m²": {"LDA": -0.78, "methods_agree_on_the_sign": "only one method"}, "the polar phase's d33 with its plane clamped, in pm/V": {"LDA": -5.01, "methods_agree_on_the_sign": "only one method"}, "the tetragonal phase's mean static permittivity": {"r²SCAN+rVV10": -48.9, "r²SCAN": -91.3, "PBEsol": -53.6, "LDA": -22.1, "HSE06": -52.0, "methods_agree_on_the_sign": "yes"}, "the monoclinic phase's mean static permittivity": {"r²SCAN+rVV10": 1.1, "r²SCAN": 1.2, "PBEsol": -0.1, "LDA": 0.4, "HSE06": 1.0, "methods_agree_on_the_sign": "too close to tell"}}, "r²SCAN+rVV10_structure_of_the_polar_phase": {"cell_A": [[10.585, 0.0, 0.0], [0.0, 9.906, 0.0], [0.0, 0.0, 10.034]], "fractional_positions": {"Si": "0.9716 0.0137 0.0011; 0.7914 0.4955 0.7408; 0.4644 0.5030 0.4883", "Hf": "0.9784 0.9889 0.5018; 0.0099 0.7687 0.7660; 0.0188 0.7667 0.2461; 0.9795 0.4908 0.9939; 0.9951 0.4973 0.5023; 0.0141 0.2414 0.7455; 0.0117 0.2514 0.2461; 0.7572 0.9858 0.7541; 0.7640 0.0017 0.2418; 0.7239 0.7344 0.9810; 0.7399 0.7463 0.4939; 0.7747 0.4965 0.2552; 0.7266 0.2639 0.0085; 0.7396 0.2700 0.5189; 0.4983 0.9968 0.9934; 0.4912 0.9899 0.5054; 0.5169 0.7283 0.7306; 0.5192 0.7542 0.2516; 0.4701 0.4877 0.0101; 0.5196 0.2665 0.7507; 0.5203 0.2675 0.2724; 0.2722 0.9956 0.7563; 0.2817 0.9927 0.2476; 0.2328 0.7573 0.0026; 0.2306 0.7640 0.5067; 0.2636 0.4973 0.7432; 0.2579 0.4902 0.2562; 0.2299 0.2507 0.9990; 0.2350 0.2459 0.4900", "O": "0.8472 0.8490 0.8727; 0.8861 0.8529 0.6236; 0.8582 0.8601 0.3683; 0.9275 0.8985 0.1206; 0.9202 0.5917 0.8166; 0.8153 0.5848 0.5874; 0.9288 0.6049 0.3397; 0.8248 0.6024 0.0861; 0.8316 0.3821 0.8758; 0.9052 0.3739 0.6386; 0.8626 0.3611 0.3831; 0.8867 0.3587 0.1249; 0.9293 0.0869 0.8490; 0.8325 0.1085 0.6040; 0.9264 0.0975 0.3352; 0.8310 0.1020 0.0728; 0.5995 0.8651 0.8632; 0.6411 0.8764 0.6181; 0.6123 0.8977 0.3684; 0.6611 0.8795 0.1141; 0.6834 0.6148 0.8097; 0.5614 0.6303 0.5562; 0.6823 0.6566 0.3211; 0.5658 0.6486 0.0741; 0.5826 0.3640 0.9106; 0.6797 0.3823 0.6779; 0.5927 0.4008 0.4219; 0.6367 0.3948 0.1514; 0.6706 0.1328 0.8543; 0.5836 0.1501 0.5902; 0.6845 0.1663 0.3414; 0.5803 0.1439 0.1078; 0.3503 0.8672 0.8866; 0.3898 0.8557 0.6315; 0.3668 0.8553 0.3804; 0.4128 0.8701 0.1298; 0.4192 0.5986 0.8384; 0.3277 0.5961 0.5675; 0.4345 0.5872 0.3354; 0.3153 0.5980 0.0915; 0.3441 0.3612 0.8731; 0.4267 0.3951 0.6263; 0.3602 0.3724 0.3936; 0.3830 0.3513 0.1373; 0.4309 0.1010 0.8288; 0.3291 0.0994 0.5846; 0.4282 0.1055 0.3452; 0.3259 0.0933 0.0729; 0.0830 0.9018 0.9145; 0.1350 0.8950 0.6453; 0.1117 0.8939 0.3896; 0.1699 0.8644 0.1545; 0.1720 0.6588 0.8299; 0.0747 0.6558 0.5905; 0.1755 0.6513 0.3397; 0.0648 0.6512 0.0774; 0.0955 0.3846 0.8691; 0.1544 0.3835 0.6192; 0.1077 0.3868 0.3714; 0.1343 0.3850 0.1217; 0.1776 0.1541 0.8235; 0.0733 0.1517 0.5711; 0.1814 0.1562 0.3151; 0.0660 0.1330 0.0708"}}, "notes_on_the_results": {"doubts": ["In r²SCAN+rVV10 the polar cell lies 28% of the way from the pure phase to the tetragonal phase, so its piezoelectric constants can be far from an undistorted one's.", "In r²SCAN+rVV10 and PBEsol the polar cell would deform if it were wholly free, so its permittivity is only that of a held cell.", "The polar phase's softest strain has a modulus of 19 GPa in LDA, so the constants d that involve it are uncertain.", "In every method the tetragonal cell has distorted with the cell's own period, and only 48 to 66% of the Hf and Zr that could have eight bonds keep them. That can halve its permittivity.", "In r²SCAN+rVV10, r²SCAN and HSE06 the monoclinic cell lies 27 to 36% of the way from the pure phase to the polar phase or the tetragonal phase, so its permittivity can be far from an undistorted one's."]}, "run_times": ["one phase's search with PET-MAD, and its r²SCAN+rVV10 relaxations in our DFT code, 3 runs (96 atoms): 474 to 503 s each on 4 vCPUs (AMD EPYC).", "one phase's search with PET-MAD, and its r²SCAN+rVV10 relaxations in our DFT code, 3 runs (96 atoms): 265 to 350 s each on 8 vCPUs (AMD EPYC).", "r²SCAN+rVV10 relaxations and responses to fields and strains, for 3 phases, in our DFT code (96 atoms): 5,004 s on 8 vCPUs (AMD EPYC).", "the phases relaxed again in r²SCAN, in our DFT code, with steps from PET-MAD (96 atoms): 422 s on 4 vCPUs (AMD EPYC).", "r²SCAN relaxations and responses to fields and strains, for 2 phases, in our DFT code (96 atoms): 1,390 s on 8 vCPUs (AMD EPYC).", "the phases relaxed again in PBEsol, in our DFT code, with steps from PET-MAD (96 atoms): 216 s on 4 vCPUs (AMD EPYC).", "PBEsol relaxations and responses to fields and strains, for 3 phases, in our DFT code (96 atoms): 1,852 s on 8 vCPUs (AMD EPYC).", "the phases relaxed again in LDA, in our DFT code, with steps from PET-MAD (96 atoms): 256 s on 4 vCPUs (AMD EPYC).", "LDA relaxations and responses to fields and strains, for 3 phases, in our DFT code (96 atoms): 1,640 s on 8 vCPUs (AMD EPYC).", "HSE06 relaxations and responses to fields and strains, for 3 phases, in our DFT code (96 atoms): 498 s on one H200."]}